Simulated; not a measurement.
{"formula": "Mg4Zn2Ga5", "space_group": "P2/m", "property": "optical response and colour of a metal", "method": {"name": "r²SCAN", "program": "dft", "known_error": "In our tests on 21 metals, its reflectance near 633 nm missed the measured one by 4 percentage points in the median, but by 19 to 28 in copper, TiN and AuAl₂, and in an earlier test by 38 in VN."}, "notes": ["The spectrum is that of independent particles, without local fields or spin–orbit coupling. The free electrons' damping isn't calculated, but taken as 0.1 eV. The transitions between bands are smeared by 0.1 eV, and their lifetimes, which would smooth peaks and dips, are left out.", "A reflectance is a flat surface's at normal incidence, and the colour is that of its mirror reflection in daylight. They and ε are means over polarisations. The film is free-standing and has that mean ε, and the sunlight is AM1.5G. The sphere is far smaller than the wavelength, and a value for a range is a mean over photon energy. The dip is the lowest clear local minimum from 390 to 750 nm, and its place is only rough.", "The lowest plasmon is taken as the first energy at which ε₁ rises through zero with an ε₂ under 2, or under 5 if that zero is sharp. The strongest peak of energy loss can lie far higher. Over 8 eV ε₁ often grazes zero, so the plasmon can be many eV wide, and another zero could have counted. Its energy hasn't been tested against measurement."], "values": {"unscreened_plasma_energy_of_free_electrons_eV": 7.8, "least_unscreened_plasma_energy_over_polarisations_eV": 6.94, "polarisation_of_plasmon_and_onset": "in the direction in which the crystal conducts best", "lowest_plasmon_eV": 13.16, "interband_onset_eV": null, "reflectance_percent": {"450 nm": 80, "550 nm": 86, "633 nm": 86, "650 nm": 86}, "permittivity_at_633_nm": {"ε1": -35, "ε2": 21}, "dip_in_reflectance": {"wavelength_nm": 400, "reflectance_percent": 76}, "interband_ε2": {"0.5 eV": 160, "0.75 eV": 88, "1 eV": 60, "1.25 eV": 44, "1.5 eV": 32, "2 eV": 19, "3 eV": 9.0, "5 eV": 2.3}, "plasmonic_quality_−ε1/ε2_at_633_nm": 1.7, "colour_CIELAB": {"L*": 94, "a*": 0, "b*": 4, "C*": 4}, "sunlight_absorbed_by_an_opaque_piece_percent": 14, "daylight_through_a_10_nm_film_percent": 16, "width_of_hyperbolic_range_eV": 0.0, "absorption_of_a_small_sphere_in_water_um2_per_um3": {"400 to 700 nm": 7.8, "700 to 1350 nm": 1.2}, "mean_interband_ε2_from_800_to_2500_nm": 68}, "structure": {"cell": {"a": 7.017, "b": 3.05, "c": 9.142, "beta": 93.31}, "sites": [["Mg", "2m", 0.2149, 0, 0.5592], ["Mg", "2m", 0.3302, 0, 0.1077], ["Zn", "2n", 0.4409, 0.5, 0.3672], ["Ga", "1b", 0, 0.5, 0], ["Ga", "2n", 0.0714, 0.5, 0.2953], ["Ga", "2n", 0.3107, 0.5, 0.8331]], "relaxed_in": "r²SCAN", "starting_structure": "a calculated one from the Alexandria database"}, "ground_state": {"method": "r²SCAN", "program": "dft", "energy_above_hull_meV_per_atom": 63, "magnetic_order": "none"}, "notes_on_the_results": {"notes": ["The free electrons' plasma energy is 7.80 eV (8.8 along b, 7.6 at 20° from a and 6.9 at 17° from c). The plasmon is given for light polarised in the direction in which the crystal conducts best. With the transitions between bands, the lowest plasmon lies at 13.16 eV, where that polarisation's ε₁ rises through zero and ε₂, with the free electrons' part, is 0.21.", "For light polarised in the direction in which the crystal conducts best, the ε₂ of the transitions between bands is already over 1 at 0.3 eV, the lowest energy that is looked at, so no onset is given. A clear window, in which it stays under 1 just above the plasmon, is looked for only where the plasmon lies under 5 eV.", "At 633 nm, depending on the polarisation, the reflectance runs from 82 to 92%, a contrast of 10 points.", "The absorption of a small sphere of it in water has no strong, clear peak between 0.5 and 5 eV, but rises to 73 μm² per μm³ by 5 eV. The sphere's plasmon needs ε₁ near −3.5 and a small ε₂."]}, "run_times": {"this_property": ["r²SCAN single point with independent-particle optics (11 atoms, 280 k-points, 140-point k-mesh for the optics, 125 bands, k·p interpolation between the k-points): 59 s on 16 vCPUs (AMD EPYC)."]}}